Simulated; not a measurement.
{"formula": "BaSr2CrF8", "space_group": "P-1", "property": "electronic permittivity and Born charges", "method": {"name": "HSE06 perturbation theory, with the ions held, on the structure from r²SCAN+U (U = 1 eV on Cr), in its magnetic order", "program": "dft", "known_error": "In our tests of HSE06 on 15 magnetic insulators, beside four in which it gave no value or didn't finish, the electronic permittivity was typically 6% from the measured one, and no crystal's mean error was much over 10%, except in two compounds of Eu, whose values were 20 and 51% too high."}, "notes": ["The indices and the reflectance, at normal incidence, hold well below the gap and above the vibrations, and the polarisability is by Clausius and Mossotti's relation. A single permittivity is a mean over directions, and the single index and the reflectance follow from the mean electronic permittivity. The principal indices are listed lowest first, and the birefringence is their spread.", "Tensors have x along a and y in the plane of a and b, and a Born tensor is that of the atom at its site's listed position, with a row for each direction of the field. An element's sites are numbered in the structure's order.", "The structure's stability wasn't tested in HSE06.", "The remaining notes are on the crystal's structure and ground state.", "In our tests on five chlorides and bromides, the gap in r²SCAN with a U was up to 1.5 eV too narrow. We have tested no fluoride, whose gap may be several eV too narrow.", "r²SCAN+U can choose the wrong magnetic order, or give one to a crystal that really has none."], "caution": "The crystal's structure or ground state is in some doubt; see the notes after the results.", "values": {"electronic_permittivity": 2.19, "refractive_index": 1.48, "principal_refractive_indices": [1.47, 1.478, 1.489], "birefringence": 0.018, "reflectance_below_the_gap": 0.037, "electronic_polarisability_Å3_per_formula_unit": 13.4, "electronic_permittivity_tensor": [[2.2, -0.01, 0.01], [-0.01, 2.18, -0.02], [0.01, -0.02, 2.18]], "born_charges_e": [{"site": "Ba", "mean": 2.59, "tensor": [[2.65, -0.01, 0.02], [-0.03, 2.54, -0.15], [0.01, -0.08, 2.57]]}, {"site": "Sr", "mean": 2.44, "tensor": [[2.49, -0.01, 0.03], [0.02, 2.44, -0.01], [0.02, -0.04, 2.39]]}, {"site": "Cr", "mean": 2.09, "tensor": [[1.99, -0.43, -0.18], [-0.45, 2.06, -0.28], [-0.16, -0.33, 2.22]]}, {"site": "F1", "mean": -1.24, "tensor": [[-1.38, -0.06, 0], [-0.04, -1.23, 0.16], [0.02, 0.17, -1.13]]}, {"site": "F2", "mean": -1.14, "tensor": [[-0.94, -0.08, 0.04], [-0.08, -1.04, 0.16], [0.05, 0.17, -1.43]]}, {"site": "F3", "mean": -1.14, "tensor": [[-1.16, 0.34, 0], [0.3, -1.22, -0.03], [-0.02, -0.03, -1.05]]}, {"site": "F4", "mean": -1.25, "tensor": [[-1.33, 0.04, -0.01], [0.03, -1.25, -0.06], [0, -0.06, -1.18]]}]}, "structure": {"cell": {"a": 4.206, "b": 5.791, "c": 8.183, "alpha": 84.85, "beta": 88.72, "gamma": 84.75}, "sites": [["Ba", "1a", 0, 0, 0], ["Sr", "2i", 0.4934, 0.4789, 0.2617], ["Cr", "1b", 0, 0, 0.5], ["F", "2i", 0.0323, 0.3171, 0.7547], ["F", "2i", 0.0517, 0.1885, 0.2885], ["F", "2i", 0.3889, 0.7734, 0.478], ["F", "2i", 0.4842, 0.2676, 0.0128]], "relaxed_in": "r²SCAN+U (U = 1 eV on Cr)", "starting_structure": "a calculated one from the Alexandria database"}, "ground_state": {"method": "r²SCAN+U", "program": "dft", "energy_above_hull_meV_per_atom": 80, "magnetic_order": "ferromagnetic", "kind_of_order_is_decided_in_this_method": false}, "notes_on_the_results": {"notes": ["The remaining notes are on the crystal's structure and ground state.", "The lowest calculated mixture of competing phases rests on the fitted energy of Cr, with which that metal's compounds are usually off by 0.1 eV for each of its atoms, and seldom by over 0.3. Alloys and other metal-rich compounds of Cr are left out in r²SCAN+U, and one of them might lower the mixture.", "The magnetic order is undecided, since the lowest states are too close to rank with confidence."]}, "run_times": {"this_property": ["HSE06 single point (12 atoms, 18 k-points, spin-polarised): 57 s on 16 vCPUs (AMD EPYC).", "HSE06 DFPT permittivity and Born charges with their ground state (12 atoms, 18 k-points, further k-points of its own for the field's response, spin-polarised): 5.1 min on 16 vCPUs (Intel Xeon).", "Together these used 96 vCPU-minutes."]}}